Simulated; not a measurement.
{"formula": "Cs4SrSn3Se9", "space_group": "R3", "property": "large polarons", "method": {"name": "r²SCAN+rVV10, by Fröhlich's model and Feynman's solution of it, from the band masses, the Born charges and the vibrations at Γ, with the response to a field in r²SCAN", "program": "dft", "known_error": "In our tests on six simple semiconductors and halides, the electrons' coupling lay within 20% of the value that follows from measurements in five (listed by Devreese, arXiv:cond-mat/0004497) and was half of it in CuCl (whose measured phonon we took from memory), and holes, edges of d or f bands and compounds of Pb, Bi or Po weren't tested."}, "notes": ["Spin–orbit coupling is left out. Where an edge is made of the levels of Sn or Se, other than s levels, it can change that carrier's mass severalfold, and the other values change with the mass.", "Masses are in electron masses, at the polar phonons' energy from each band edge, and α is the Fröhlich coupling. The model leaves out short-range forces, which can trap a carrier whatever its α.", "Here k is in the reciprocal vectors of the cell that is given.", "The remaining notes are on the crystal's structure and ground state.", "The gap in r²SCAN+rVV10 is typically 20 to 30% too narrow, by our tests."], "values": {"electron_frohlich_coupling": 1.78, "electron_polaron_binding_meV": 29, "electron_polaron_mass_m_e": 0.58, "hole_frohlich_coupling": 6.01, "hole_polaron_binding_meV": null, "hole_polaron_mass_m_e": null, "mean_longitudinal_polar_phonon_meV": 16}, "structure": {"cell": {"a": 14.534, "c": 9.732}, "sites": [["Cs", "3a", 0, 0, 0], ["Cs", "9b", 0.0043, 0.5614, 0.3191], ["Sr", "3a", 0, 0, 0.4622], ["Sn", "9b", 0.0149, 0.4426, 0.9172], ["Se", "9b", 0.0268, 0.4331, 0.6545], ["Se", "9b", 0.0312, 0.8372, 0.2918], ["Se", "9b", 0.1719, 0.0545, 0.6874]], "relaxed_in": "r²SCAN+rVV10", "starting_structure": "a measured one from the Crystallography Open Database"}, "ground_state": {"method": "r²SCAN+rVV10", "program": "dft", "energy_above_hull_meV_per_atom": 0, "magnetic_order": "none"}, "notes_on_the_results": {"notes": ["ε∞ is 4.91 and ε₀ is 8.95, and 1/ε∞ − 1/ε₀, as a mean over directions, is 0.0919. The longitudinal polar modes that screen most lie between 7 and 33 meV. One mean stands for them only roughly.", "Electrons, at Γ: the conductivity mass is 0.41, and α uses ⟨√m⟩² = 0.40. Summed over the polar modes, α is 1.78, and with a mean phonon of 16 meV the length √(ħ/2mω) is 24.3 Å. The polaron is bound by 28.9 meV, and its mass is 0.58.", "Holes, at a point near k = (0.27, 0.07, 0): the conductivity mass is 3.2, and α uses ⟨√m⟩² = 4.6. Summed over the polar modes, α is 6.01, and with a mean phonon of 16 meV the length √(ħ/2mω) is 7.3 Å. The polaron is bound by 105 meV, and its mass is 42. With the band's anisotropy, the coupling adds to the polaron's mass, to first order, as α = 8.53 would in a round band. By direction and band, the masses run from about 1.3 to 13 or more, so one mass stands for them only roughly. The polaron's binding and mass count as no value, since so strongly coupled a carrier may well trap itself and hop, which a large polaron's model doesn't describe.", "Each band within 0.12 eV of an edge is calculated out to 0.4 Å⁻¹ from it, and interpolated smoothly between the calculated directions. The conductivity mass is from the carriers' mean squared speed in those bands, by Boltzmann's weights. Their kT is set to two fifths of the phonons' energy, so that a parabolic band's current would be carried at that energy.", "For the coupling and the range of masses, a band is taken as a parabola in each direction, which understates α and the polaron's mass where it flattens further out. Where it doesn't reach the phonons' energy, the parabola is fitted where it comes nearest to that, and is rough. In the coupling, a split-off band counts by its Boltzmann factor at 300 K, or is left out if it's over 0.04 eV away and flat in some direction. A polaron's mass is the conductivity mass times the factor that Feynman's whole solution gives for the ellipsoid that best fits its band."]}, "run_times": {"this_property": ["r²SCAN+rVV10 finite-difference Γ-point phonons with their ground state (17 atoms, 3×3×3 k-mesh): 6.5 min on 16 vCPUs (Intel Xeon).", "r²SCAN DFPT permittivity and Born charges with their ground state (17 atoms, 3×3×3 k-mesh, further k-points of its own for the field's response): 53 s on 16 vCPUs (Intel Xeon).", "r²SCAN+rVV10 single point with band energies, 2 runs (17 atoms, 3×3×3 k-mesh): 70 s (bands at 77 k-points) and 3.0 min (bands at 393 k-points) on 16 vCPUs (Intel Xeon).", "r²SCAN+rVV10 single point with band energies (17 atoms, 3×3×3 k-mesh, bands at 1 k-point): 35 s on 4 vCPUs (Intel Xeon).", "Together these used 3.1 vCPU-hours."]}}